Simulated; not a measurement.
{"formula": "KCuScS3", "space_group": "P2_1/m", "property": "orbital make-up of the electronic states", "method": {"name": "r²SCAN, with Löwdin's projections of the states", "program": "our DFT code", "known_error": "In our tests on 61 crystals, our DFT code and VASP agreed within 0.05 eV on a centre and 1 point on a share nine times in ten, but another choice of orbitals often changes a share by 10 to 60% of itself, and typically moves a centre by 0.1 eV, or by 0.3 for an early metal's d and 0.7 for a metal's p."}, "notes": ["Our DFT code projects the states on free atoms' orbitals, made orthogonal by Löwdin's method, and our own script averages over energy, so counts and shares are approximate.", "A shell's centre is the mean energy of the middle 80% of its filled states, over all its element's atoms, and its marks are the means around their 10% and 90% points. Its count includes its share of the bonds, so a formally empty shell has one too.", "Energies are from the Fermi level, and states are counted down to −12 eV, or −17 for K 3p, Sc 3d and S 3p. A shell may have gaps between its marks, so its centre is a mean and needn't be a level. Weight in a distant band can pull a mark far out, and the centre too.", "Densities of states are of both spins, and are converged to about 5%, except beside narrow peaks and in dips. Those at the Fermi level are averaged over about 0.1 eV, so beside a steep edge they take in its tail.", "The empty d shell of K isn't projected on, though those of Ca, Sr and Ba are. So the other atoms' figures take in part of that weight, and can read up to about a fifth higher than they would beside one of those three.", "The rest of the states lies in shells that aren't named, such as most elements' outer s, or in no orbital, as between the atoms. Most metals' empty p shells aren't projected on, so their neighbours' counts and shares take in part of that weight.", "The d shell of Sc is wide enough to take in part of the neighbours' states, so its weight in the filled states and at the Fermi level can be too high."], "structure": {"cell": {"a": 8.507, "b": 3.749, "c": 9.1, "beta": 110.28}, "sites": [["K", "2e", 0.2085, 0.25, 0.2372], ["Cu", "2e", 0.0834, 0.25, 0.6031], ["Sc", "2e", 0.6709, 0.25, 0.1395], ["S", "2e", 0.1212, 0.25, 0.8623], ["S", "2e", 0.5313, 0.25, 0.8427], ["S", "2e", 0.8005, 0.25, 0.4584]], "relaxed_in": "r²SCAN", "starting_structure": "a calculated one from the Alexandria database"}, "values": {"filled_shells": {"K 3p": {"electrons_per_atom": 6.0, "centre_eV": -13.16, "lower_mark_eV": -13.4, "upper_mark_eV": -12.8}, "Cu 3d": {"electrons_per_atom": 9.5, "centre_eV": -2.62, "lower_mark_eV": -4.1, "upper_mark_eV": -0.7}, "Sc 3d": {"electrons_per_atom": 1.6, "centre_eV": null, "lower_mark_eV": null, "upper_mark_eV": -1.0}, "S 3p": {"electrons_per_atom": 4.9, "centre_eV": -2.25, "lower_mark_eV": -4.3, "upper_mark_eV": -0.5}}, "states_at_the_fermi_level_per_eV_per_atom": 0.56, "mean_states_per_eV_per_atom_in_ranges_from_the_fermi_level": {"−1.5 to 0 eV": 0.86, "−0.3 to 0 eV": 0.68, "0 to 0.3 eV": 0.38, "0 to 1.5 eV": 0.11}, "shares_at_the_fermi_level_percent": {"S 3p": 66, "Cu 3d": 28, "Sc 3d": 3, "the rest": 3}, "states_at_the_fermi_level_per_eV_per_atom_of_its_element": {"Cu 3d": 0.93, "Sc 3d": 0.11, "S 3p": 0.74}}, "ground_state": {"method": "r²SCAN", "program": "our DFT code", "energy_above_hull_meV_per_atom": 48, "magnetic_order": "none"}, "notes_on_the_results": {"notes": ["Part of Sc 3d lies far down, among the s bands, which pull its lower mark down to −9.0 eV, and can pull its centre too, which comes out at −2.51 eV, so neither is given as a value.", "Within 1.5 eV of the Fermi level the density of states, per eV and atom and averaged over about 0.1 eV, is highest (1.45) at the lower end of that range. Within 1.5 eV of the Fermi level it is lowest (0.000) at the upper end of that range."]}, "run_times": {"this_property": ["Our DFT code, r²SCAN single point with density of states (12 atoms, 200 k-points, 1,296-point k-mesh for the density of states): 1.7 min on 16 vCPUs (Intel Xeon)."]}}